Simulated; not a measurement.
{"formula": "KTcF8", "space_group": "P4/nmm", "property": "refractive index and optical absorption", "method": {"name": "r²SCAN by independent particles, moved to HSE06's gap, without excitons, local fields, phonons or spin–orbit coupling", "program": "dft", "known_error": "In our tests on 54 crystals with direct gaps over 1.2 eV, it missed the refractive index measured below the gap by 3% on average, while Abbe numbers were about a quarter too high, and absorption near the edge was often only half the measured."}, "notes": ["The onsets share the error of HSE06's gap. We have no test on such crystals, and in our tests on other compounds of early transition metals HSE06 was usually wider than the measured gap, mostly an edge of absorption, by 0.4 to 1.0 eV.", "The remaining notes are on the crystal's structure and ground state.", "The gap of a halide in r²SCAN is typically 25 to 35% too narrow, by our tests."], "caution": "Some of these results are doubtful; see the notes after them.", "structure": {"origin_choice": 2, "cell": {"a": 7.306, "c": 4.929}, "sites": [["K", "2a", 0.75, 0.25, 0], ["Tc", "2c", 0.25, 0.25, 0.3923], ["F", "8i", 0.25, 0.0309, 0.5949], ["F", "8j", 0.0962, 0.0962, 0.1795]], "relaxed_in": "r²SCAN", "starting_structure": "a guess, made by putting other elements into another crystal's structure, and relaxing or resizing it with learned potentials"}, "values": {"refractive_index_at_long_wavelengths": 1.83, "electronic_permittivity": 3.34, "refractive_index_at_589_nm": 1.91, "refractive_index_at_589_nm_by_polarisation": {"across c": 1.92, "along c": 1.87}, "birefringence_at_long_wavelengths": 0.054, "birefringence_at_589_nm": 0.05, "abbe_number": null, "onset_of_direct_absorption_at_1_per_μm_eV": 2.93, "onset_above_band_gap_eV": 0.39, "onset_of_direct_absorption_at_10_per_μm_eV": 3.55, "direct_absorption_at_589_nm_per_μm": 0, "efficiency_of_an_ideal_solar_cell_0.5_μm_thick_by_direct_absorption_percent": 5.8}, "ground_state": {"method": "r²SCAN", "program": "dft", "energy_above_hull_meV_per_atom": 0, "magnetic_order": "none"}, "notes_on_the_results": {"notes": ["Every transition is moved up by 1.36 eV, which makes the least direct gap 2.59 eV, as in HSE06. The band gap in HSE06 is 2.54 eV, and without phonons nothing is absorbed between the two.", "The transition across r²SCAN's least direct gap, at Γ, is forbidden or nearly so: its Kane energy 2|p|²/m is under 0.01 eV. No transition at that point up to 3.0 eV higher has a mean Kane energy of 1 eV.", "Direct absorption that is under 1 per μm, but can still matter in a thick piece, begins at the least direct gap of 2.59 eV.", "Some polarisation reaches 1 per μm at 2.92 eV, and at 3.26 eV all of them do, a spread of 0.34 eV. By axis, it is first reached at 2.92 eV across c and 3.26 eV along c.", "Up to 10 eV, the mean ε₂, smoothed by 0.1 eV, has 7 peaks, of which the lowest in energy and the most prominent are 2.3 at 3.7 eV, 4.5 at 4.7 eV, 4.9 at 8.3 eV and 5.4 at 8.9 eV.", "The mean index rises by 0.0848 from 656 to 486 nm, for an Abbe number of 10.7, which doesn't count, since the crystal absorbs at or near those wavelengths.", "Sunlight (AM1.5G) offers 5.7 mA/cm² above the band gap of 2.54 eV, of which a film 500 nm thick on a mirror, with no reflection at its front, absorbs 2.8. With only the radiative loss of a perfect absorber with that gap, a film's efficiency would be 5.8%. That is as uncertain as the absorption near the edge.", "The shift exceeds the gap that it corrects, so the strength of the absorption near the edge is uncertain."]}, "run_times": {"this_property": ["HSE06 single point with band energies (20 atoms, 54 k-points, bands at 4 k-points): 25 s on 16 vCPUs (AMD EPYC).", "r²SCAN single point with independent-particle optics (20 atoms, 72 k-points, 36-point k-mesh for the optics, 148 bands, k·p interpolation between the k-points): 30 s on 4 vCPUs (AMD EPYC).", "r²SCAN single point with independent-particle optics (20 atoms, 72 k-points, 1 k-point for the optics, 36 empty bands): 29 s on 4 vCPUs (Intel Xeon).", "Together these used 11 vCPU-minutes."]}}